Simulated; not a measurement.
{"formula": "Mg31NiO32", "space_group": "Pm-3m", "property": "lattice thermal conductivity", "of": {"temperature_K": 300}, "method": {"name": "the phonons' Boltzmann equation with three-phonon, four-phonon and isotope scattering but none by spins, and wave-like tunnelling between branches, on forces from r²SCAN+U", "program": "The DFT code, phono3py 4.13 and FourPhonon 1.3, with our own scripts for the force constants", "known_error": "In our test of r²SCAN near 300 K on 44 crystals that are bonded in three dimensions, it lay typically 13% above single crystals' measured values and 50% above polycrystals', and one in ten was off by a factor of 2. None of those was a metal or a magnet, or held hydrogen."}, "notes": ["The crystal is taken as perfectly ordered, and any mixing of its elements on one kind of site, as in a solid solution, would usually lower the conductivity, and greatly if their masses differ widely.", "The conductivity is a mean over directions, for the perfect lattice as it is at 0 K, whether or not that survives to this temperature.", "The force constants were fitted to the forces in 22 randomly displaced supercells, with Born charges found by perturbation theory with PBEsol+U, on the crystal as relaxed in that, with a U of 6.2 eV on Ni.", "The forces are those of the ferromagnetic state that was calculated, at 0 K. Heat that the spins carry is left out, and so is their scattering of phonons. That scattering would lower the lattice's part, above all where the spins are disordered. In our test at 300 K, MnF₂, MnO and MnTe, and NiO and Fe₂O₃ with a U, came out at 0.7 to 1.4 times their measured conductivities, but Cr₂O₃ at 3.4 times.", "The strongest bonds set the cubic forces' share, which says little of a loosely held atom.", "The carriers' medians are weighted by the heat that each mode carries, and that of the free path needn't be the product of the other two. These medians follow whichever modes still carry the heat, so more scattering can raise them.", "Branches are counted from the lowest at each wavevector.", "The phonons' mesh has 125 wavevectors, and a listed mode's share of the heat is that of all its equivalent wavevectors together. The modes nearest Γ also stand for the longer waves that the mesh misses, so their shares, and those of the lowest frequencies, depend on the mesh.", "Tunnelling between branches is in the conductivity, and is left out of the shares of the heat and of the medians.", "The grains' walls are taken to scatter every phonon.", "This cell is nearly made up of copies of a smaller one, whose branches it folds together, so tunnelling's share isn't settled. In our test, on structures that a learned potential relaxed and with its forces, practically pure MgO, Si and AlN in cells of 16 to 64 atoms got 11 to 25% less conductivity than in their own cells, and up to 22% of it counted as tunnelling, against under 1%.", "An element's sites are numbered in the order in which the structure lists them.", "The heat capacity and the diffusivity too are the vibrations' alone.", "Wavevectors q are in the reciprocal axes of the conventional cell.", "The remaining notes are on the crystal's structure and ground state.", "In our tests on oxides of divalent Mn or Ni, the gap in r²SCAN with a U was mostly too narrow, by up to 1.8 eV.", "r²SCAN+U can choose the wrong magnetic order, or give one to a crystal that really has none."], "caution": "The crystal's structure or ground state is in some doubt; see the notes after the results.", "values": {"conductivity_W_per_m_K": 38, "isotopically_pure_conductivity_W_per_m_K": 40, "conductivity_in_100_nm_grains_W_per_m_K": 17, "frequency_below_which_heat_is_carried_in_100_nm_grains_cm-1": {"50%": 205, "90%": 433}, "percent_of_heat_by_the_lowest_three_branches_in_100_nm_grains": 37, "lattice_thermal_diffusivity_mm2_per_s": 12, "isochoric_heat_capacity_MJ_per_m3_K": 3.29, "heat_carriers": {"median_free_path_nm": 220, "median_speed_km_per_s": 6.2, "median_lifetime_ps": 37, "percent_of_heat_capacity_that_carries_half_the_heat": 0.2}, "frequency_below_which_heat_is_carried_cm-1": {"50%": 73, "90%": 347}, "percent_of_heat_by_frequency_cm-1": {"0 to 100": 56, "100 to 150": 17, "150 to 200": 6, "200 to 250": 4, "250 to 300": 3, "300 to 350": 5, "350 to 400": 4, "400 to 450": 2, "over 450": 3}, "percent_of_heat_by_branch": {"1": 22, "2": 42, "3": 9, "4": 4, "5": 2, "6": 0, "7 to 192": 21}, "modes_that_carry_the_most_heat": [{"branch": 1, "at": "q = (1/5, 0, 0)", "equivalent_wavevectors": 6, "frequency_cm-1": 51, "speed_km_per_s": 6.3, "lifetime_ps": 220, "percent_of_heat": 16.2}, {"branch": 2, "at": "q = (1/5, 0, 0)", "equivalent_wavevectors": 6, "frequency_cm-1": 51, "speed_km_per_s": 6.3, "lifetime_ps": 220, "percent_of_heat": 16.2}, {"branch": 2, "at": "q = (1/5, 1/5, 0)", "equivalent_wavevectors": 12, "frequency_cm-1": 72, "speed_km_per_s": 6.4, "lifetime_ps": 110, "percent_of_heat": 14.7}, {"branch": 2, "at": "q = (2/5, 1/5, 0)", "equivalent_wavevectors": 24, "frequency_cm-1": 112, "speed_km_per_s": 6.1, "lifetime_ps": 29, "percent_of_heat": 5.2}, {"branch": 3, "at": "q = (1/5, 1/5, 0)", "equivalent_wavevectors": 12, "frequency_cm-1": 109, "speed_km_per_s": 9.4, "lifetime_ps": 13, "percent_of_heat": 3.4}, {"branch": 3, "at": "q = (1/5, 0, 0)", "equivalent_wavevectors": 6, "frequency_cm-1": 73, "speed_km_per_s": 9.1, "lifetime_ps": 17, "percent_of_heat": 2.6}, {"branch": 4, "at": "q = (2/5, 1/5, 0)", "equivalent_wavevectors": 24, "frequency_cm-1": 153, "speed_km_per_s": 5.4, "lifetime_ps": 18, "percent_of_heat": 2.2}, {"branch": 2, "at": "q = (2/5, 0, 0)", "equivalent_wavevectors": 6, "frequency_cm-1": 99, "speed_km_per_s": 5.9, "lifetime_ps": 44, "percent_of_heat": 2.0}], "heat_capacity_weighted_anharmonic_linewidth_percent_of_frequency": 0.74, "cubic_forces_at_classical_thermal_displacements_percent_of_harmonic": 12, "four_phonon_percent_of_heat_carrying_phonons_scattering": 4, "tunnelling_percent_of_conductivity": null}, "structure": {"cell": {"a": 8.407}, "sites": [["Mg", "1a", 0, 0, 0], ["Mg", "3c", 0, 0.5, 0.5], ["Mg", "3d", 0.5, 0, 0], ["Mg", "12i", 0, 0.2501, 0.2501], ["Mg", "12j", 0.5, 0.2505, 0.2505], ["Ni", "1b", 0.5, 0.5, 0.5], ["O", "6e", 0.25, 0, 0], ["O", "6f", 0.2488, 0.5, 0.5], ["O", "8g", 0.2502, 0.2502, 0.2502], ["O", "12h", 0.2502, 0.5, 0]], "relaxed_in": "r²SCAN+U (U = 2.4 eV on Ni)", "starting_structure": "a guess, made by putting other elements into another crystal's structure, and relaxing or resizing it with learned potentials"}, "ground_state": {"method": "r²SCAN+U", "program": "dft", "energy_above_hull_meV_per_atom": 1, "magnetic_order": "ferromagnetic", "kind_of_order_is_decided_in_this_method": false}, "notes_on_the_results": {"notes": ["The conductivity would be 5% higher without four-phonon scattering, and unchanged in the relaxation-time approximation.", "Our own correction for the longest sound waves, which phono3py's mesh samples poorly, gives 19% of the conductivity.", "Tunnelling isn't calculated again for the mean values without four-phonon scattering, with one isotope of each element and in grains, but is held at 4.6 W/(m K).", "By the fitted force constants, the lowest optical mode at Γ is 196 cm⁻¹, with 59% of its kinetic energy on Ni, 26% on Mg (11% on Mg4) and 15% on O; and the lowest mode of the waves that double the cell, at X, is 121 cm⁻¹, moving the atoms mostly across the wavevector, with 53% of its kinetic energy on Mg (29% on Mg5 and 14% on Mg4), 34% on O (12% on O4 and 11% on O2) and 13% on Ni.", "A separate calculation of its harmonic spectrum, by frozen waves, found no imaginary mode at its own wavevectors.", "The remaining notes are on the crystal's structure and ground state.", "The magnetic order is undecided, since the lowest states are too close to rank with confidence. The spins lie 8.4 Å or more apart and hardly couple, so they would be paramagnetic at all but the lowest temperatures."]}, "run_times": {"this_property": ["Drawing of randomly displaced supercells: 4 s on 4 vCPUs (AMD EPYC).", "r²SCAN+U single point, 26 runs (spin-polarised): from 40 s (192 atoms, 2 k-points) to 4.7 min (320 atoms, 4 k-points) on 16 vCPUs (AMD EPYC), summing to 38 min.", "PBEsol+U single point (64 atoms, 3×3×3 k-mesh, spin-polarised): 28 s on 4 vCPUs (AMD EPYC).", "PBEsol+U single point (64 atoms, 5×5×5 k-mesh, spin-polarised): 22 s on 16 vCPUs (AMD EPYC).", "PBEsol+U relaxation (64 atoms, 3×3×3 k-mesh, spin-polarised, 5 steps): 20 s on 16 vCPUs (AMD EPYC).", "PBEsol+U single point with band energies, 2 runs (64 atoms, 5×5×5 k-mesh, spin-polarised): 38 s (bands at 26 k-points) and 41 s (bands at 21 k-points) on 16 vCPUs (AMD EPYC).", "PBEsol+U DFPT permittivity and Born charges with their ground state (64 atoms, 3×3×3 k-mesh, 4×4×4 k-mesh for the field's response in a reduced basis, spin-polarised): 6.4 min on 16 vCPUs (AMD EPYC).", "phono3py and FourPhonon, phonon Boltzmann transport with three-phonon scattering and randomly sampled four-phonon processes, after a fit of force constants to given forces (64 atoms, 125 three-phonon q-points): 6.7 min on 16 vCPUs (Intel Xeon).", "Together these used 14 vCPU-hours."]}}